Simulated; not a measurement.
{"formula": "Ag2HgGeSe4", "space_group": "I-42m", "property": "band gap", "method": {"name": "HSE06, without phonons or spin–orbit coupling, but for the values that name the coupling", "program": "dft", "known_error": "In our tests on 80 compounds of Cu or Ag, HSE06 missed the measured gap by 0.35 eV on average, and was usually too narrow."}, "notes": ["The change that spin–orbit coupling makes to the gap is from HSE06 made self-consistent with it.", "The remaining notes are on the crystal's structure and ground state.", "r²SCAN+rVV10 puts Cu's and Ag's filled d levels too high, so such a compound's gap is typically 0.6 to 1.1 eV too narrow, and can close."], "structure": {"cell": {"a": 5.889, "c": 12.052}, "sites": [["Ag", "4d", 0, 0.5, 0.25], ["Hg", "2a", 0, 0, 0], ["Ge", "2b", 0, 0, 0.5], ["Se", "8i", 0.2273, 0.2273, 0.38]], "relaxed_in": "r²SCAN+rVV10", "starting_structure": "a calculated one, made by putting other elements into a structure from the Materials Project or the Crystallography Open Database and relaxing it with the learned potential PET-OMat"}, "values": {"band_gap_eV": 0.51, "gap_type": "direct", "valence_top_at": "Γ", "conduction_bottom_at": "Γ", "least_direct_gap_eV": 0.51, "band_gap_with_spin_orbit_eV": 0.42, "least_direct_gap_with_spin_orbit_eV": 0.42}, "ground_state": {"method": "r²SCAN+rVV10", "program": "dft", "energy_above_hull_meV_per_atom": 23, "band_gap_eV": 0.0, "band_gap_with_spin_orbit_eV": 0.0, "magnetic_order": "none"}, "notes_on_the_results": {"notes": ["The structure was relaxed as a metal's, since r²SCAN+rVV10 leaves it no gap."]}, "run_times": {"this_property": ["HSE06 single point with band energies, 2 runs (8 atoms, 75 k-points): 22 s (bands at 2 k-points) and 26 s (bands at 3 k-points) on 16 vCPUs (AMD EPYC).", "HSE06 single point (8 atoms, 75 k-points): 34 s on 16 vCPUs (AMD EPYC).", "HSE06+SOC single point with band energies, 2 runs (8 atoms, 75 k-points): 2.2 min (bands at 1 k-point) and 2.4 min (bands at 3 k-points) on 32 vCPUs (AMD EPYC).", "Together these used 2.8 vCPU-hours."]}}